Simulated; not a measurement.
{"formula": "CeFe4P12", "space_group": "Im-3", "property": "refractive index and optical absorption", "method": {"name": "r²SCAN by independent particles, moved to HSE06's gap, without excitons, local fields, phonons or spin–orbit coupling", "program": "dft", "known_error": "In our test on pyrite, in which so large a shift was set by d levels, this method put the edge of absorption over 1 eV too high."}, "notes": ["The onsets share the error of HSE06's gap. In our three tests on gaps that end in an empty f level, HSE06 without spin–orbit coupling lay 0 to 1.1 eV above the measured optical gap.", "The remaining notes are on the crystal's structure and ground state.", "r²SCAN leaves the 4f electron of trivalent Ce at the Fermi level, which can make an insulator a metal. A partly filled 4f shell has several states in r²SCAN, and a calculation can end in one that is up to 0.1 eV per atom above the lowest."], "caution": "Some of these results are doubtful; see the notes after them.", "values": {"refractive_index_at_long_wavelengths": 4.17, "electronic_permittivity": 17.4, "refractive_index_at_589_nm": 5.4, "abbe_number": null, "onset_of_direct_absorption_at_1_per_μm_eV": 1.51, "onset_above_band_gap_eV": 0.35, "onset_of_direct_absorption_at_10_per_μm_eV": 1.94, "direct_absorption_at_589_nm_per_μm": 27, "efficiency_of_an_ideal_solar_cell_0.5_μm_thick_by_direct_absorption_percent": 22.3}, "measured": ["The measured electronic permittivity is 32, at room temperature, from a fit to infrared reflectance, on a single crystal (Dordevic et al., arXiv:cond-mat/9906056, 1999).", "Measured: electronic permittivity 32 (filled skutterudite, cubic, single crystal, infrared reflectance with Kramers-Kronig analysis).", "Measured: electronic permittivity 31 (filled skutterudite, cubic, single crystal, infrared reflectance with Kramers-Kronig analysis)."], "structure": {"cell": {"a": 7.761}, "sites": [["Ce", "2a", 0, 0, 0], ["Fe", "8c", 0.25, 0.25, 0.25], ["P", "24g", 0, 0.151, 0.3513]], "relaxed_in": "r²SCAN", "starting_structure": "a calculated one from the Materials Project"}, "ground_state": {"method": "r²SCAN", "program": "dft", "energy_above_hull_meV_per_atom": 0, "magnetic_order": "none"}, "notes_on_the_results": {"notes": ["The shift to HSE06's gap, of 0.91 eV, is probably set by d or f levels. It would then be false for the other transitions, and this spectrum far from the real one.", "Every transition is moved up by 0.91 eV, which makes the least direct gap 1.51 eV, as in HSE06. The band gap in HSE06 is 1.16 eV, and without phonons nothing is absorbed between the two.", "The transition across r²SCAN's least direct gap, at Γ, is weak: its Kane energy 2|p|²/m is 0.32 eV, as a mean over polarisations. That is summed over the 3 transitions within about 0.03 eV of the lowest. The first transition at that point whose mean Kane energy is 1 eV or more lies 1.82 eV higher.", "Up to 9 eV, the mean ε₂, smoothed, has peaks of 15 at 2.3 eV and 26 at 5.3 eV.", "Light of 589 nm lies above the direct gap, so the index there is the real part of a complex one, which we haven't tested and which can change fast with the wavelength. The index doesn't rise from 656 nm to 486, where it is 5.14 and 4.22, so it has no Abbe number.", "Sunlight (AM1.5G) offers 41.8 mA/cm² above the band gap of 1.16 eV, of which a film 500 nm thick on a mirror, with no reflection at its front, absorbs 28.2 by direct transitions. With only the radiative loss of a perfect absorber with that gap, a film's efficiency would be 22.3%. With so indirect a gap a real film also absorbs with a phonon's help, as silicon does, and could be far more efficient. That is as uncertain as the absorption near the edge.", "The shift exceeds the gap that it corrects, so the strength of the absorption near the edge is uncertain. r²SCAN misplaces the f levels of Ce, so the transitions from or to them are unreliable.", "Spin–orbit coupling, which is left out, narrows the band gap by 0.06 eV, and may move the onsets by as much.", "If this gap lies between the filled and the empty d levels of Fe, HSE06 may overstate it, since in pyrite it sets such levels over 1 eV farther apart than GW does (Zhang and Jiang, 2021, Front. Chem. 9, 747972). The onsets would then be too high, and the index too low.", "The remaining notes are on the crystal's structure and ground state.", "At its size, the gap in r²SCAN is typically 20 to 40% too narrow, by our tests, and can be under half the real one."]}, "run_times": {"this_property": ["HSE06 single point with band energies (17 atoms, 4×4×4 k-mesh, bands at 1 k-point): 54 s on 16 vCPUs (AMD EPYC).", "r²SCAN single point with independent-particle optics, 2 runs (17 atoms, 6×6×6 k-mesh): 20 s (1 k-point for the optics, 55 empty bands) and 3.9 min (83 empty bands) on 4 vCPUs (AMD EPYC).", "Together these used 31 vCPU-minutes."]}}